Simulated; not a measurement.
{"material": "amorphous In₀.₆Ta₀.₄O₁.₉ on GaP", "family": "amorphous insulators on silicon, germanium and other cubic channels", "design": {"channel": "GaP", "host": "In", "guest": "Ta", "share": 0.4, "nitrogen": 0}, "what": "one periodic stack of amorphous In₀.₆Ta₀.₄O₁.₉ and GaP(001), with two interfaces", "formula": "Ga48In25Ta17O92P40", "method": "A stack is periodic, with two abrupt interfaces on GaP(001), and has no native oxide, interlayer, hydrogen or fixed charge. Both of the channel's faces end in Ga. The insulator has just enough extra anions to take the electrons of the faces' cut bonds. The insulator was melted and quenched between the faces by the learned potential PET-MAD, with every mass set to 25 u, under restraints that keep the channel whole, its back bonds free of anions, the anions apart and the film unpolarised. Then r²SCAN relaxed it for up to about eight steps at one k-point, with the channel's inner planes held, and lined up the two sides by the potentials at their atoms. The insulator's edges are medians over 6 cells of the glass alone, which PET-MAD quenched and r²SCAN relaxed. They are from PBE0 with 1/ε∞ of exact exchange, in one snapshot of PET-MAD's zero-point and 300 K vibrations. The channel's edges are HSE06's at r²SCAN's lattice, with the valence edge raised as spin–orbit coupling raises r²SCAN's. The code is our DFT code, but for the channel's lattice and spin–orbit shift and the glass's ε∞, which are VASP's.", "check_against_measurements": {"summary": "This method failed its check, against internal photoemission from one group on 12 channels and photoemission from seven groups on silicon. Between channels, a change in the insulator's conduction edge over the channel's valence edge was 0.68 eV off (root mean square), where 0.5 was allowed and predicting no change gives 0.70. A change of insulator was 0.69 eV off for electrons, against 0.64, and 0.87 for holes, against 0.92. Without silica, both were about twice as far off as predicting no change. Against internal photoemission, the conduction edges of insulators other than silica lay 0.5 eV too low on silicon, on average, and 0.5 eV too high on germanium. Barriers for holes were 0.7 eV too high on average, and Al₂O₃'s and HfO₂'s on silicon 0.9 to 2.3 eV too high. Nine of the alloy channels weren't compared, SiGe among them. The channel's gap, which the barrier for electrons subtracts, is unchecked, as are the density, the permittivity and the bonds.", "properties": {}}, "caveats": ["The potential feels no long-range field, and it sets where the ions near the interface end up, and so the interface's dipole. Melting eight pairs again in r²SCAN moved their mean barriers by up to 0.7 eV, and the standard errors leave that out.", "A stack has a gap if r²SCAN gives it over 0.3 eV at its one k-point. The others are averaged in, and the mean is unsound if they are the majority.", "By our own rule, a cell is partly crystallised if its cations' strongest Bragg peak is over half a perfect crystal's. Glassy ones have 0.15 to 0.4 of it, and some lie between.", "The hybrid's gaps of these glasses can miss those of real films by about 2 eV either way. Silica's is 9.9 eV against a measured 8.9 (Afanas'ev and Stesmans, 2000)."], "this_stack": {"electron_barrier_ev": -0.423, "hole_barrier_ev": 2.575, "r2scan_gap_at_one_k_point_ev": 1.273}, "mean_of_all_stacks": {"electron_barrier_ev": -0.328, "hole_barrier_ev": 2.48, "percent_with_a_gap": 90.0}, "partly_crystallised": false, "strongest_bragg_peak_of_the_cations": 0.241, "mean_atom_of_the_channel_faces": {"bonds_to_insulator_anions": 2.125, "bonds_to_insulator_cations": 0.125, "bonds_along_the_face": 0.0, "share_with_under_four_bonds": 0.0}, "largest_force_left_ev_angstrom": 0.145, "quench_ps": 13.8, "structure_from_learned_potential": {"lattice_angstrom": [[10.9, 0.0, 0.0], [0.0, 10.9, 0.0], [0.0, 0.0, 31.948]], "sites_fractional": [["Ga", 0.0231, 0.0169, 0.4246], ["Ga", 0.2344, 0.2569, 0.4218], ["Ga", 0.9743, 0.5003, 0.4228], ["Ga", 0.257, 0.7827, 0.4376], ["Ga", 0.4938, 0.9738, 0.4261], ["Ga", 0.7842, 0.2736, 0.4248], ["Ga", 0.5284, 0.5215, 0.4331], ["Ga", 0.7378, 0.7382, 0.4299], ["P", 0.1169, 0.387, 0.3813], ["P", 0.3829, 0.1324, 0.3873], ["P", 0.136, 0.8774, 0.3825], ["P", 0.3739, 0.6299, 0.3928], ["P", 0.6318, 0.3816, 0.3858], ["P", 0.8787, 0.1242, 0.3833], ["P", 0.6274, 0.8702, 0.3836], ["P", 0.8686, 0.6356, 0.3811], ["Ga", 0.0008, 0.2514, 0.3401], ["Ga", 0.2578, 0.0058, 0.3418], ["Ga", 0.0049, 0.755, 0.3414], ["Ga", 0.2548, 0.5092, 0.3436], ["Ga", 0.5056, 0.2556, 0.3431], ["Ga", 0.7493, 0.0011, 0.3415], ["Ga", 0.4952, 0.7453, 0.3434], ["Ga", 0.75, 0.5025, 0.3406], ["P", 0.125, 0.125, 0.2985], ["P", 0.375, 0.375, 0.2985], ["P", 0.125, 0.625, 0.2985], ["P", 0.375, 0.875, 0.2985], ["P", 0.625, 0.125, 0.2985], ["P", 0.875, 0.375, 0.2985], ["P", 0.625, 0.625, 0.2985], ["P", 0.875, 0.875, 0.2985], ["Ga", 0.0, 0.0, 0.2559], ["Ga", 0.25, 0.25, 0.2559], ["Ga", 0.0, 0.5, 0.2559], ["Ga", 0.25, 0.75, 0.2559], ["Ga", 0.5, 0.0, 0.2559], ["Ga", 0.75, 0.25, 0.2559], ["Ga", 0.5, 0.5, 0.2559], ["Ga", 0.75, 0.75, 0.2559], ["P", 0.125, 0.375, 0.2132], ["P", 0.375, 0.125, 0.2132], ["P", 0.125, 0.875, 0.2132], ["P", 0.375, 0.625, 0.2132], ["P", 0.625, 0.375, 0.2132], ["P", 0.875, 0.125, 0.2132], ["P", 0.625, 0.875, 0.2132], ["P", 0.875, 0.625, 0.2132], ["Ga", 0.0, 0.25, 0.1706], ["Ga", 0.25, 0.0, 0.1706], ["Ga", 0.0, 0.75, 0.1706], ["Ga", 0.25, 0.5, 0.1706], ["Ga", 0.5, 0.25, 0.1706], ["Ga", 0.75, 0.0, 0.1706], ["Ga", 0.5, 0.75, 0.1706], ["Ga", 0.75, 0.5, 0.1706], ["P", 0.125, 0.125, 0.1279], ["P", 0.375, 0.375, 0.1279], ["P", 0.125, 0.625, 0.1279], ["P", 0.375, 0.875, 0.1279], ["P", 0.625, 0.125, 0.1279], ["P", 0.875, 0.375, 0.1279], ["P", 0.625, 0.625, 0.1279], ["P", 0.875, 0.875, 0.1279], ["Ga", 0.0088, 0.9923, 0.0857], ["Ga", 0.2517, 0.2462, 0.0858], ["Ga", 0.0072, 0.4932, 0.0831], ["Ga", 0.2596, 0.7411, 0.084], ["Ga", 0.5036, 0.997, 0.0843], ["Ga", 0.7543, 0.247, 0.0853], ["Ga", 0.5071, 0.5015, 0.082], ["Ga", 0.7533, 0.7421, 0.0827], ["P", 0.1369, 0.365, 0.0396], ["P", 0.3709, 0.1196, 0.0443], ["P", 0.1361, 0.8673, 0.0431], ["P", 0.384, 0.6242, 0.036], ["P", 0.6399, 0.3734, 0.04], ["P", 0.8842, 0.1197, 0.0448], ["P", 0.6299, 0.8735, 0.0399], ["P", 0.8861, 0.6169, 0.0395], ["Ga", 0.0164, 0.2269, 1.0], ["Ga", 0.2506, 0.9966, 0.9986], ["Ga", 0.0244, 0.738, 0.9981], ["Ga", 0.2722, 0.4757, 0.9942], ["Ga", 0.501, 0.2448, 0.0056], ["Ga", 0.7874, 0.9734, 0.0028], ["Ga", 0.4835, 0.7846, 0.9938], ["Ga", 0.7884, 0.4723, 0.9952], ["O", 0.3925, 0.316, 0.6757], ["O", 0.1273, 0.5944, 0.9793], ["O", 0.2748, 0.9721, 0.7669], ["O", 0.0209, 0.7342, 0.81], ["O", 0.359, 0.9094, 0.4554], ["O", 0.0543, 0.9024, 0.4664], ["O", 0.3434, 0.0782, 0.6492], ["In", 0.6402, 0.32, 0.5073], ["In", 0.5514, 0.8918, 0.6966], ["O", 0.9999, 0.5998, 0.4694], ["In", 0.4464, 0.3904, 0.9165], ["O", 0.3514, 0.9789, 0.5668], ["In", 0.76, 0.0088, 0.4909], ["O", 0.4008, 0.2249, 0.7622], ["O", 0.5748, 0.738, 0.5679], ["O", 0.8697, 0.3973, 0.4536], ["In", 0.8561, 0.7432, 0.6785], ["O", 0.2596, 0.3669, 0.4658], ["O", 0.7763, 0.9656, 0.8539], ["Ta", 0.8414, 0.9721, 0.7449], ["Ta", 0.6742, 0.7035, 0.7772], ["In", 0.1443, 0.4087, 0.5969], ["Ta", 0.9987, 0.765, 0.4955], ["Ta", 0.5664, 0.4018, 0.669], ["O", 0.7404, 0.8754, 0.7052], ["O", 0.875, 0.1174, 0.6341], ["O", 0.6095, 0.2751, 0.6326], ["O", 0.1748, 0.1686, 0.7106], ["O", 0.5965, 0.9548, 0.6345], ["O", 0.2597, 0.1632, 0.5036], ["O", 0.4942, 0.5203, 0.6252], ["O", 0.2707, 0.2936, 0.5683], ["O", 0.2276, 0.5184, 0.6399], ["O", 0.3576, 0.5067, 0.5406], ["In", 0.2165, 0.6618, 0.5493], ["Ta", 0.0715, 0.1693, 0.5053], ["In", 0.4431, 0.8678, 0.9035], ["Ta", 0.9216, 0.8594, 0.8397], ["In", 0.115, 0.0807, 0.7685], ["O", 0.0533, 0.552, 0.8883], ["O", 0.7871, 0.8398, 0.7874], ["O", 0.8292, 0.8344, 0.4672], ["O", 0.1122, 0.2562, 0.6309], ["O", 0.4344, 0.7811, 0.6639], ["O", 0.7133, 0.193, 0.4697], ["In", 0.2318, 0.1115, 0.5974], ["In", 0.6824, 0.6719, 0.8975], ["O", 0.1749, 0.2246, 0.8064], ["In", 0.912, 0.4866, 0.5188], ["O", 0.8534, 0.7458, 0.8783], ["O", 0.9954, 0.5199, 0.7622], ["O", 0.7488, 0.0904, 0.7842], ["O", 0.9641, 0.0801, 0.721], ["In", 0.9057, 0.4349, 0.9131], ["Ta", 0.3962, 0.9013, 0.7987], ["In", 0.4016, 0.034, 0.5086], ["O", 0.4809, 0.2228, 0.5243], ["O", 0.305, 0.7048, 0.8905], ["O", 0.9098, 0.3454, 0.9702], ["O", 0.7533, 0.6109, 0.8209], ["O", 0.5322, 0.8107, 0.7581], ["O", 0.3261, 0.7084, 0.5996], ["O", 0.5694, 0.9924, 0.4792], ["O", 0.8617, 0.4144, 0.8526], ["Ta", 0.66, 0.1412, 0.9319], ["O", 0.5558, 0.7687, 0.8556], ["In", 0.9967, 0.9618, 0.937], ["O", 0.338, 0.7302, 0.7994], ["O", 0.4599, 0.5387, 0.6991], ["O", 0.7338, 0.2006, 0.8774], ["Ta", 0.6663, 0.0847, 0.8405], ["O", 0.5287, 0.0304, 0.8006], ["In", 0.4541, 0.8608, 0.6028], ["O", 0.2869, 0.5029, 0.9343], ["O", 0.4967, 0.422, 0.4804], ["Ta", 0.3493, 0.3391, 0.5146], ["Ta", 0.5965, 0.1672, 0.7538], ["In", 0.9507, 0.5618, 0.8244], ["O", 0.9013, 0.8601, 0.9819], ["O", 0.865, 0.8086, 0.6191], ["O", 0.9317, 0.0939, 0.4844], ["O", 0.1081, 0.09, 0.9721], ["O", 0.7266, 0.4631, 0.6779], ["O", 0.7181, 0.0997, 0.7126], ["Ta", 0.3266, 0.2965, 0.8106], ["Ta", 0.171, 0.6379, 0.9211], ["O", 0.3505, 0.9373, 0.8522], ["Ta", 0.3459, 0.1699, 0.6975], ["O", 0.9425, 0.3168, 0.6928], ["O", 0.7053, 0.4575, 0.5439], ["O", 0.5571, 0.7556, 0.9422], ["O", 0.0972, 0.7872, 0.9414], ["In", 0.4289, 0.6226, 0.8456], ["O", 0.0232, 0.9488, 0.8749], ["O", 0.7506, 0.6385, 0.7319], ["O", 0.0558, 0.8085, 0.5493], ["O", 0.249, 0.6573, 0.7111], ["O", 0.9591, 0.5902, 0.6873], ["O", 0.7704, 0.5429, 0.9417], ["O", 0.8604, 0.6717, 0.5275], ["O", 0.1129, 0.1548, 0.4427], ["O", 0.3824, 0.2873, 0.8652], ["In", 0.071, 0.6831, 0.7385], ["O", 0.9688, 0.9817, 0.7923], ["O", 0.3654, 0.8975, 0.9675], ["O", 0.0887, 0.0202, 0.6382], ["O", 0.5645, 0.041, 0.8938], ["O", 0.3908, 0.3463, 0.9779], ["O", 0.785, 0.3983, 0.7643], ["O", 0.5454, 0.5726, 0.7892], ["In", 0.6912, 0.1119, 0.6466], ["O", 0.8094, 0.0605, 0.9497], ["Ta", 0.3524, 0.6177, 0.6562], ["In", 0.9682, 0.9541, 0.5911], ["In", 0.5374, 0.5521, 0.5613], ["O", 0.0815, 0.0767, 0.5554], ["O", 0.5555, 0.5058, 0.8764], ["O", 0.3172, 0.4671, 0.8022], ["In", 0.7574, 0.7775, 0.5669], ["Ta", 0.0125, 0.1624, 0.6681], ["O", 0.9655, 0.8373, 0.7231], ["O", 0.6329, 0.6339, 0.4553], ["O", 0.4856, 0.0644, 0.7167], ["O", 0.6023, 0.2529, 0.8096], ["O", 0.0114, 0.3171, 0.5246], ["O", 0.0729, 0.5366, 0.5583], ["O", 0.8036, 0.9574, 0.552], ["In", 0.684, 0.4239, 0.8212], ["In", 0.3792, 0.5931, 0.7546], ["O", 0.192, 0.7218, 0.4877], ["Ta", 0.8675, 0.4552, 0.718], ["O", 0.6077, 0.3031, 0.9383], ["O", 0.5902, 0.3076, 0.7212], ["O", 0.581, 0.1039, 0.9829]]}, "structure_after_r2scan": {"lattice_angstrom": [[10.9, 0.0, 0.0], [0.0, 10.9, 0.0], [0.0, 0.0, 31.948]], "sites_fractional": [["Ga", 0.0199, 0.0117, 0.4214], ["Ga", 0.2221, 0.2524, 0.4239], ["Ga", 0.9719, 0.4988, 0.4219], ["Ga", 0.2513, 0.7794, 0.438], ["Ga", 0.4853, 0.9746, 0.4271], ["Ga", 0.7781, 0.2729, 0.4261], ["Ga", 0.5171, 0.5153, 0.4323], ["Ga", 0.7247, 0.7325, 0.4309], ["P", 0.114, 0.385, 0.3813], ["P", 0.377, 0.1336, 0.3888], ["P", 0.1354, 0.8742, 0.3819], ["P", 0.3679, 0.6285, 0.3929], ["P", 0.6284, 0.3801, 0.3859], ["P", 0.8729, 0.1235, 0.384], ["P", 0.621, 0.8701, 0.3847], ["P", 0.8633, 0.6362, 0.382], ["Ga", 0.9977, 0.249, 0.3402], ["Ga", 0.2573, 0.0051, 0.3417], ["Ga", 0.0018, 0.7523, 0.3412], ["Ga", 0.2529, 0.5069, 0.3431], ["Ga", 0.5029, 0.2533, 0.3432], ["Ga", 0.7459, 0.9983, 0.3416], ["Ga", 0.4926, 0.7437, 0.3434], ["Ga", 0.7481, 0.5011, 0.3407], ["P", 0.125, 0.125, 0.2985], ["P", 0.375, 0.375, 0.2985], ["P", 0.125, 0.625, 0.2985], ["P", 0.375, 0.875, 0.2985], ["P", 0.625, 0.125, 0.2985], ["P", 0.875, 0.375, 0.2985], ["P", 0.625, 0.625, 0.2985], ["P", 0.875, 0.875, 0.2985], ["Ga", 0.0, 0.0, 0.2559], ["Ga", 0.25, 0.25, 0.2559], ["Ga", 0.0, 0.5, 0.2559], ["Ga", 0.25, 0.75, 0.2559], ["Ga", 0.5, 0.0, 0.2559], ["Ga", 0.75, 0.25, 0.2559], ["Ga", 0.5, 0.5, 0.2559], ["Ga", 0.75, 0.75, 0.2559], ["P", 0.125, 0.375, 0.2132], ["P", 0.375, 0.125, 0.2132], ["P", 0.125, 0.875, 0.2132], ["P", 0.375, 0.625, 0.2132], ["P", 0.625, 0.375, 0.2132], ["P", 0.875, 0.125, 0.2132], ["P", 0.625, 0.875, 0.2132], ["P", 0.875, 0.625, 0.2132], ["Ga", 0.0, 0.25, 0.1706], ["Ga", 0.25, 0.0, 0.1706], ["Ga", 0.0, 0.75, 0.1706], ["Ga", 0.25, 0.5, 0.1706], ["Ga", 0.5, 0.25, 0.1706], ["Ga", 0.75, 0.0, 0.1706], ["Ga", 0.5, 0.75, 0.1706], ["Ga", 0.75, 0.5, 0.1706], ["P", 0.125, 0.125, 0.1279], ["P", 0.375, 0.375, 0.1279], ["P", 0.125, 0.625, 0.1279], ["P", 0.375, 0.875, 0.1279], ["P", 0.625, 0.125, 0.1279], ["P", 0.875, 0.375, 0.1279], ["P", 0.625, 0.625, 0.1279], ["P", 0.875, 0.875, 0.1279], ["Ga", 0.0059, 0.9947, 0.0861], ["Ga", 0.2476, 0.2493, 0.0865], ["Ga", 0.0038, 0.4957, 0.0833], ["Ga", 0.2569, 0.7431, 0.0841], ["Ga", 0.5014, 0.9978, 0.0851], ["Ga", 0.7514, 0.2498, 0.0858], ["Ga", 0.5044, 0.5031, 0.0826], ["Ga", 0.7503, 0.7446, 0.083], ["P", 0.1319, 0.367, 0.0399], ["P", 0.3633, 0.1177, 0.046], ["P", 0.1297, 0.8681, 0.0435], ["P", 0.3803, 0.6251, 0.0364], ["P", 0.634, 0.374, 0.0406], ["P", 0.8795, 0.1217, 0.0456], ["P", 0.6244, 0.8752, 0.04], ["P", 0.8798, 0.6181, 0.0398], ["Ga", 0.0099, 0.2292, 0.0006], ["Ga", 0.2426, 0.9985, 0.9995], ["Ga", 0.0158, 0.7408, 0.9986], ["Ga", 0.2666, 0.4777, 0.995], ["Ga", 0.4904, 0.2453, 0.0088], ["Ga", 0.7803, 0.978, 0.0036], ["Ga", 0.4761, 0.786, 0.9948], ["Ga", 0.78, 0.4736, 0.9959], ["O", 0.3617, 0.3127, 0.6781], ["O", 0.1227, 0.5994, 0.981], ["O", 0.2459, 0.9753, 0.7703], ["O", 0.0012, 0.7375, 0.8086], ["O", 0.3501, 0.9084, 0.4558], ["O", 0.0314, 0.8989, 0.4642], ["O", 0.311, 0.073, 0.6533], ["In", 0.6186, 0.3196, 0.5066], ["In", 0.5206, 0.8932, 0.6983], ["O", 0.9969, 0.5991, 0.4688], ["In", 0.4353, 0.389, 0.9176], ["O", 0.3362, 0.9779, 0.569], ["In", 0.7463, 0.0082, 0.4917], ["O", 0.3719, 0.2247, 0.7659], ["O", 0.5566, 0.7312, 0.5712], ["O", 0.871, 0.3942, 0.454], ["In", 0.8242, 0.7405, 0.6785], ["O", 0.2289, 0.359, 0.4703], ["O", 0.7517, 0.9548, 0.8555], ["Ta", 0.8129, 0.9696, 0.7446], ["Ta", 0.6461, 0.7031, 0.7778], ["In", 0.1231, 0.4032, 0.5974], ["Ta", 0.9809, 0.7628, 0.4945], ["Ta", 0.5357, 0.4001, 0.6722], ["O", 0.7099, 0.8724, 0.7057], ["O", 0.8439, 0.125, 0.6361], ["O", 0.5757, 0.2744, 0.6352], ["O", 0.1449, 0.1697, 0.7137], ["O", 0.566, 0.956, 0.6367], ["O", 0.2461, 0.1556, 0.506], ["O", 0.4653, 0.5183, 0.629], ["O", 0.2554, 0.2901, 0.5708], ["O", 0.1988, 0.5175, 0.6411], ["O", 0.3414, 0.5013, 0.5412], ["In", 0.2024, 0.6569, 0.5484], ["Ta", 0.0572, 0.1657, 0.5069], ["In", 0.4298, 0.8695, 0.9053], ["Ta", 0.9008, 0.861, 0.8398], ["In", 0.0856, 0.0849, 0.771], ["O", 0.0405, 0.5499, 0.8896], ["O", 0.763, 0.8366, 0.7877], ["O", 0.8099, 0.8286, 0.4704], ["O", 0.0884, 0.2523, 0.6321], ["O", 0.4072, 0.7779, 0.6657], ["O", 0.7018, 0.1952, 0.4704], ["In", 0.2119, 0.1083, 0.5991], ["In", 0.6668, 0.67, 0.8984], ["O", 0.1444, 0.2258, 0.8105], ["In", 0.9102, 0.4812, 0.5169], ["O", 0.84, 0.7333, 0.8758], ["O", 0.9637, 0.5213, 0.7642], ["O", 0.7236, 0.0858, 0.7855], ["O", 0.9335, 0.0801, 0.722], ["In", 0.8926, 0.4346, 0.9141], ["Ta", 0.3689, 0.9029, 0.8009], ["In", 0.3884, 0.0281, 0.51], ["O", 0.4644, 0.2182, 0.5256], ["O", 0.2927, 0.7067, 0.8929], ["O", 0.9019, 0.3488, 0.9716], ["O", 0.726, 0.608, 0.8203], ["O", 0.5046, 0.8135, 0.7604], ["O", 0.3028, 0.7043, 0.6008], ["O", 0.5576, 0.9916, 0.4807], ["O", 0.8416, 0.4174, 0.8541], ["Ta", 0.6504, 0.1464, 0.9326], ["O", 0.5388, 0.7692, 0.8566], ["In", 0.9881, 0.9651, 0.9383], ["O", 0.3124, 0.7323, 0.8021], ["O", 0.4271, 0.5347, 0.702], ["O", 0.7267, 0.1929, 0.8765], ["Ta", 0.6469, 0.0802, 0.8424], ["O", 0.5035, 0.0306, 0.8031], ["In", 0.4328, 0.8538, 0.6042], ["O", 0.2764, 0.5024, 0.9352], ["O", 0.4721, 0.4099, 0.4771], ["Ta", 0.3314, 0.3324, 0.5161], ["Ta", 0.5684, 0.1656, 0.7567], ["In", 0.925, 0.57, 0.8271], ["O", 0.8925, 0.8642, 0.983], ["O", 0.8416, 0.7995, 0.6184], ["O", 0.9153, 0.0941, 0.4891], ["O", 0.1013, 0.092, 0.9727], ["O", 0.6976, 0.4585, 0.68], ["O", 0.6859, 0.0956, 0.7143], ["Ta", 0.2966, 0.2978, 0.8137], ["Ta", 0.1582, 0.6368, 0.9223], ["O", 0.3302, 0.9378, 0.8549], ["Ta", 0.3157, 0.1679, 0.7007], ["O", 0.9172, 0.3168, 0.6943], ["O", 0.6726, 0.4506, 0.5476], ["O", 0.5473, 0.7571, 0.9429], ["O", 0.0838, 0.7878, 0.9413], ["In", 0.4111, 0.624, 0.8475], ["O", 0.0006, 0.9496, 0.8754], ["O", 0.7192, 0.6365, 0.7321], ["O", 0.0333, 0.8059, 0.5485], ["O", 0.2193, 0.657, 0.7128], ["O", 0.93, 0.5898, 0.6893], ["O", 0.7605, 0.5461, 0.9428], ["O", 0.8445, 0.6595, 0.5262], ["O", 0.1, 0.1487, 0.4443], ["O", 0.3592, 0.2888, 0.8672], ["In", 0.0403, 0.6842, 0.7398], ["O", 0.9415, 0.9809, 0.7929], ["O", 0.3576, 0.8989, 0.969], ["O", 0.0564, 0.0175, 0.6397], ["O", 0.5483, 0.045, 0.8959], ["O", 0.3856, 0.347, 0.9793], ["O", 0.7578, 0.3934, 0.7653], ["O", 0.5161, 0.5743, 0.7902], ["In", 0.6611, 0.1127, 0.648], ["O", 0.7998, 0.0667, 0.9509], ["Ta", 0.3227, 0.6159, 0.6585], ["In", 0.9475, 0.9461, 0.5907], ["In", 0.5152, 0.5459, 0.5657], ["O", 0.0666, 0.0694, 0.5567], ["O", 0.5402, 0.506, 0.8772], ["O", 0.2865, 0.4677, 0.8049], ["In", 0.7398, 0.7673, 0.5642], ["Ta", 0.984, 0.161, 0.6687], ["O", 0.935, 0.8374, 0.7225], ["O", 0.6235, 0.6236, 0.4557], ["O", 0.4549, 0.0634, 0.72], ["O", 0.58, 0.2501, 0.8123], ["O", 0.0003, 0.3124, 0.5293], ["O", 0.0594, 0.535, 0.5586], ["O", 0.7824, 0.9512, 0.5531], ["In", 0.6645, 0.4199, 0.8235], ["In", 0.3473, 0.5929, 0.7572], ["O", 0.1824, 0.7274, 0.4886], ["Ta", 0.8408, 0.4534, 0.7195], ["O", 0.6061, 0.3101, 0.936], ["O", 0.5595, 0.3067, 0.7246], ["O", 0.5695, 0.1111, 0.983]]}, "definitions": "The barrier for holes is the channel's valence edge less the insulator's, and that for electrons is the insulator's conduction edge less the channel's. By our own rule, the glass's valence edge passes over one filled level for every 20 anions, which in oxides usually puts it 0.2 to 0.7 eV under the highest, and with nitrogen can put it further. Its conduction edge passes over up to as many empty levels that are spread over fewer than ten atoms.", "run_times": ["r²SCAN and HSE06 on the channel's crystal in our DFT code (8 atoms): 15 s on 16 vCPUs (AMD EPYC).", "melt, quench and vibrations of the glass with PET-MAD, 6 runs (110 atoms): 919 to 1,064 s each on 4 vCPUs (Intel Xeon).", "r²SCAN relaxation of the glass in our DFT code, 6 runs (110 atoms): 269 to 684 s each on 16 vCPUs (AMD EPYC, Intel Xeon).", "levels of the glass in our DFT code, once with HSE06 and twice with dielectric-dependent PBE0, 6 runs (110 atoms): 486 to 1,222 s each on 16 vCPUs (Intel Xeon).", "melt and quench of the insulator on the channel with PET-MAD, 10 runs (222 atoms): 663 to 2,056 s each on 16 vCPUs (AMD EPYC, Intel Xeon).", "r²SCAN relaxation of the stack in our DFT code, 10 runs (222 atoms): 133 to 417 s each on 16 vCPUs (AMD EPYC, Intel Xeon)."]}